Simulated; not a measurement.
{"formula": "Li2Zr(PO4)2", "space_group": "P-3", "property": "band gap", "method": {"name": "HSE06, without phonons or spin–orbit coupling, but for the values that name the coupling", "program": "dft", "known_error": "In our tests on crystals other than halides to which it gave 4 to 6 eV, HSE06 missed 14 measured band gaps by 0.4 eV on average, nearly always too narrow, and 28 edges of absorption by as much, either way."}, "notes": ["HSE06's band edges were sought on its k-mesh, at points where the ground state's bands lie at or near their edges, and where its own levels pointed to a narrower gap. So a place that symmetry doesn't fix is usually taken from those bands, and is only rough.", "Coordinates of k are in the reciprocal axes of the conventional cell."], "values": {"band_gap_eV": 5.66, "gap_type": "indirect", "valence_top_at": "near k = (0.33, 0.33, 0.12)", "conduction_bottom_at": "M", "least_direct_gap_eV": 5.71, "least_direct_gap_at": "near k = (0.23, 0.38, 0.14)", "band_gap_with_spin_orbit_eV": 5.66}, "structure": {"cell": {"a": 4.99, "c": 7.246}, "sites": [["Li", "2d", "1/3", "2/3", 0.2995], ["Zr", "1a", 0, 0, 0], ["P", "2d", "1/3", "2/3", 0.7509], ["O", "2d", "1/3", "2/3", 0.5478], ["O", "6g", 0.0527, 0.3668, 0.8322]], "relaxed_in": "r²SCAN", "starting_structure": "a calculated one from the Open Quantum Materials Database"}, "ground_state": {"method": "r²SCAN", "program": "dft", "energy_above_hull_meV_per_atom": 60, "band_gap_eV": 4.44, "magnetic_order": "none"}, "notes_on_the_results": {"notes": ["Spin–orbit coupling doesn't change the gap in r²SCAN on this structure, and so is taken not to change HSE06's."]}, "run_times": {"this_property": ["HSE06 single point with band energies (13 atoms, 36 k-points, bands at 5 k-points): 13 s on 16 vCPUs (Intel Xeon).", "r²SCAN+SOC single point with band energies (13 atoms, 72 k-points, with a search for the band edges over many further k-points): 4 s on 16 vCPUs (AMD EPYC).", "Together these used 4.5 vCPU-minutes.", "Of these, the runs added for a study of the band edges with spin–orbit coupling (methods run: r²SCAN+SOC) used 64 vCPU-seconds.", "A calculation may also rest on runs that weren't added for it."]}}